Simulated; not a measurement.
{"formula": "MnGe2O6", "space_group": "C2/c", "property": "magnetic ordering temperature, exchange couplings and magnons", "method": {"name": "r²SCAN+U (U = 1.7 eV on Mn) fit to collinear orders' energies, with a classical Monte Carlo", "program": "The DFT code and UppASD 6.0.2", "known_error": "On oxides and fluorides with a U it was mostly too low, and came within a quarter of the measured ordering temperature for 7 of 9 in our first test but only 1 of 11 in a second, where it gave 0.1 to 2 times the measured one, and it was far too high for a ferromagnetic iodide."}, "notes": ["The couplings are from the energies of collinear orders, with the relaxed crystal held. 15 runs were made, in cells of up to 36 atoms. The k-meshes have 24 to 48 points.", "The magnons are from linear spin-wave theory without anisotropy.", "The Curie–Weiss temperature is much rougher than an ordering temperature, and can have the wrong sign where couplings compete.", "A coupling's neighbours are the number of such pairs that an atom of its first site has, on average.", "With the same couplings, quantum spins S would have mean-field and Curie–Weiss temperatures (S + 1)/S times as large as these classical ones.", "With a U the couplings and magnons may still be too strong. Classical spins order too low, which can hide that in the temperature.", "The remaining notes are on the crystal's structure and ground state.", "In our tests on oxides, the gap in r²SCAN with a U missed measured ones by 0.5 eV on average, and was about as often too wide as too narrow.", "r²SCAN+U can choose the wrong magnetic order, or give one to a crystal that really has none."], "caution": "Some of these results are doubtful; see the notes after them.", "values": {"neel_temperature_K": 17, "mean_field_temperature_K": 34, "curie_weiss_temperature_K": -2.9, "model_keeps_the_order": true, "magnon_bandwidth_meV": 8.4, "fastest_magnon_speed_km_per_s": 1.9, "slowest_magnon_speed_km_per_s": 0.85, "mean_spins_with_what_they_induce_μB": {"Mn": 3.0}, "chief_couplings": [{"pair": "Mn–Mn", "distance_Å": 3.11, "neighbours": 2, "spins": "opposed", "J_meV": -3.16}, {"pair": "Mn–Mn", "distance_Å": 5.46, "neighbours": 2, "spins": "parallel", "J_meV": 1.98}, {"pair": "Mn–Mn", "distance_Å": 6.51, "neighbours": 4, "spins": "opposed", "J_meV": 0.41}]}, "structure": {"cell": {"a": 9.773, "b": 8.612, "c": 5.468, "beta": 110.9}, "sites": [["Mn", "4e", 0, 0.0864, 0.25], ["Ge", "8f", 0.2022, 0.4066, 0.2599], ["O", "8f", 0.1022, 0.0793, 0.6276], ["O", "8f", 0.1331, 0.4743, 0.9418], ["O", "8f", 0.1465, 0.2139, 0.2416]], "relaxed_in": "r²SCAN+U (U = 1.7 eV on Mn)", "starting_structure": "a calculated one from the Alexandria database"}, "ground_state": {"method": "r²SCAN+U", "program": "dft", "energy_above_hull_meV_per_atom": 122, "magnetic_order": "antiferromagnetic"}, "notes_on_the_results": {"notes": ["They are fitted to E = −Σ J e·e over pairs of unit vectors, so a positive J favours parallel spins. There are 6 couplings, out to 7.3 Å, which take in those of longer bonds. Of the couplings, 3 are too small to tell from none, and taken as none. The fit misses the energies by 0.40 meV per spin, where those energies span 11 meV per spin. So large a misfit could hide weak couplings that matter, so the results are rough.", "All of one atom's couplings add up to: Mn +8.67 meV. In such a sum each counts as positive where it favours this order. In the model, parallel spins lie 4.7 meV per spin above this order, with the structure held.", "In the model this order is stable against every small turn, so no spiral, canting or other order lies lower.", "The remaining notes are on the crystal's structure and ground state.", "Another structure of this formula, one from Alexandria in space group P4_2/mnm, lies 122 meV per atom below the crystal.", "In rougher runs, whose k-points may differ, another magnetic order lies only 1.2 meV per Mn above the one that is given, and has a gap in r²SCAN+U that is about 0.3 eV narrower."]}, "run_times": {"this_property": ["r²SCAN+U single point, 13 runs (36 atoms, spin-polarised): from 8 s to 38 s (both of those: 30 k-points) on 16 vCPUs, summing to 4.2 min.", "r²SCAN+U single point, 2 runs (18 atoms, 48 k-points, spin-polarised): 26 to 43 s each on 4 vCPUs (Intel Xeon).", "UppASD, classical Heisenberg Monte Carlo temperature scan with the model's ground state and spin waves (4 spins and 16 couplings per cell, supercells of some thousands of spins): 24 s on 16 vCPUs (AMD EPYC).", "Together these used 77 vCPU-minutes."]}}